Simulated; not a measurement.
{"formula": "Ni6CuSn", "space_group": "P-6m2", "property": "magnetic moments under pressure", "method": {"name": "r²SCAN, from cells of slightly less and more volume with the shape and atoms relaxed, at 0 K", "program": "dft", "known_error": "In our tests of r²SCAN on three strongly magnetic metals, the net moment's fall with pressure was within 12% of the measured one in two of them, but three times too small in YFe₂, and in 29 crystals whose d ln m/d ln V was 1 or more, another meta-GGA found no magnetic order in half, and typically differed by a factor of two in the rest."}, "notes": ["The values leave out spin–orbit coupling.", "The remaining notes are on the crystal's structure and ground state.", "r²SCAN can give a metal moments that are too large, or that the real one lacks, and can choose the wrong order."], "structure": {"cell": {"a": 5.122, "c": 4.127}, "sites": [["Ni", "3j", 0.5093, 0.4907, 0], ["Ni", "3k", 0.8329, 0.1671, 0.5], ["Cu", "1a", 0, 0, 0], ["Sn", "1d", "1/3", "2/3", 0.5]], "relaxed_in": "r²SCAN", "starting_structure": "a calculated one from the Alexandria database"}, "values": {"log_moment_slope_with_log_volume": 1.96, "hydrostatic_bulk_modulus_GPa": 186}, "ground_state": {"method": "r²SCAN", "program": "dft", "energy_above_hull_meV_per_atom": 76, "magnetic_order": "ferromagnetic"}, "notes_on_the_results": {"notes": ["With 2% less and more volume (steps of 0.02 in ln V), and the shape and atoms relaxed, in the same magnetic order, the pressure changes by +3.91 and −3.53 GPa, which is a bulk modulus of 186 GPa. Each 1% of volume changes a by 0.35% and c by 0.31%.", "The integral of the spin density's size, which is 0.41 μB per atom, changes by −3.81% when squeezed and by +4.04% when stretched, so d ln m/d ln V is 1.96. The net moment changes by −0.086 and +0.092 μB per formula unit."]}, "run_times": {"this_property": ["r²SCAN relaxation in a fixed cell, 5 runs (8 atoms, 1,200 k-points, spin-polarised): from 32 s (1 step) to 67 s (3 steps) on 16 vCPUs (Intel Xeon), summing to 4.3 min."]}}